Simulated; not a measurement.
{"formula": "KBH4", "space_group": "P4_2/nmc", "property": "self-trapping of a carrier as a small polaron", "of": {"carrier": "electron"}, "method": {"name": "r²SCAN supercell at one k-point, searched from several distortions in PBEsol, with the carrier's self-interaction avoided by taking its energy from an orbital of the distorted, neutral cell and its forces from a run with a twentieth of it", "program": "VASP 6.6.1, with our DFT code for the permittivities", "known_error": "In 34 cases in oxides and halides, of which only three were free holes, it agreed with measurement on whether a carrier traps itself."}, "notes": ["A starting distortion around a single atom was calculated for K and B, and for no other element.", "The remaining notes are on the crystal's structure and ground state.", "The gap in r²SCAN is typically 20 to 30% too narrow, by our tests."], "values": {"trapping_energy_eV": 0.0}, "structure": {"origin_choice": 2, "cell": {"a": 4.676, "c": 6.555}, "sites": [["K", "2a", 0.75, 0.25, 0.75], ["B", "2b", 0.75, 0.25, 0.25], ["H", "8g", 0.25, 0.5362, 0.6423]], "relaxed_in": "r²SCAN", "starting_structure": "a measured one, of the deuterated compound, from the Crystallography Open Database"}, "ground_state": {"method": "r²SCAN", "program": "our DFT code", "energy_above_hull_meV_per_atom": 0, "magnetic_order": "none"}, "notes_on_the_results": {"notes": ["The supercell has 96 atoms, and its images lie 11.4 Å apart. In that cell, at one mean-value k-point, away from Γ, VASP relaxed two starting distortions with PBEsol, in which none bound the electron, and then the likeliest of them with r²SCAN. In r²SCAN, at that k-point, the undistorted cell's lowest empty orbital is 71% on K, 19% on B and 10% on H, counting only what lies within spheres about the atoms, which would miss much of it if it is s-like.", "No self-trapped electron was found. From the likeliest starting structure it spread too far to count as localised in both functionals, even when the forces that it exerts on the atoms were artificially increased. So the trapping energy is given as 0. A large polaron, wider than the cell, isn't ruled out."]}, "run_times": {"this_property": ["Our DFT code, r²SCAN single point (12 atoms, 64 k-points): 6 s on 4 vCPUs (AMD EPYC).", "Our DFT code, r²SCAN DFPT Γ-point phonons, permittivity and Born charges with their ground state (12 atoms, 64 k-points, further k-points of its own for the field's response): 12 s on 16 vCPUs (AMD EPYC)."]}}